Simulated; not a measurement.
{"material": "amorphous Zn₀.₆Si₀.₄O₁.₄ on GaN", "family": "amorphous insulators on GaN and silicon carbide", "design": {"channel": "GaN", "host": "Zn", "guest": "Si", "share": 0.4, "nitrogen": 0}, "what": "one periodic stack of amorphous Zn₀.₆Si₀.₄O₁.₄ and GaN(0001), with two interfaces", "formula": "Ga120Zn33H18N120O86Si22", "method": "Quenched from the melt with the learned potential PET-MAD, and partly relaxed in r²SCAN with the channel's inner planes held. The barriers use this stack's line-up, HSE06 edges for the channel, and dielectric-dependent PBE0 edges for the vibrating glass. The channel is two mirrored halves, whose backs are capped with hydrogen and face each other across a gap.", "check_against_measurements": {"summary": "Barriers for holes were compared with 18 photoemission values from three groups, mostly of simple oxides on GaN. A change of insulator within one group's values was 0.63 eV off, against 1.03 eV for predicting no change, but among the metal oxides alone it was hardly better than predicting no change. Barriers for electrons failed the same check (1.6 eV off, no better than no change), and oxynitrides, the interface's own dipole and the other properties are unchecked.", "properties": {"barrier for holes": {"bar": "missed, with an error in a change of 0.63 eV, where 0.5 was allowed and predicting no change gives 1.03", "least_change_taken_as_resolved": "0.65 eV"}}, "failed": {"barrier for electrons": "an error in a change of 1.63 eV, against a bar of 0.50 and 1.60 for predicting no change"}}, "known_limit": "Against 12 measured cases on GaN and SiC, ten of this method's conduction edges were within about 0.8 eV, as often high as low. MgO's was about 3 eV too low, and that of an oxide of Al and Ti 1.5 eV too high. So a change in the barrier for electrons between insulators was no better than predicting none.", "caveats": ["By our own rule, a cell is partly crystallised if its cations' strongest Bragg peak is over half a perfect crystal's. Glassy ones have 0.15 to 0.4 of it, and some lie between.", "The hybrid's gaps of these glasses can miss those of real films by about 2 eV either way. Silica's is 9.9 eV against a measured 8.9 (Afanas'ev and Stesmans, 2000), and MgO's barriers on GaN are 2.3 eV for holes and 0.1 for electrons, against a measured 1.2 and 2.8 (Supardan and colleagues, 2019)."], "against_photoemission": "This very pair wasn't compared. In the check's ZnO on GaN, the barrier for holes is 0.71 eV below one group's measured value. This design may miss by another amount.", "quench_ps": 14.7, "partly_crystallised": false, "strongest_bragg_peak_of_the_cations": 0.186, "barriers_ev": {"electrons": 1.404, "holes": 1.334}, "r2scan_gap_at_one_k_point_ev": 2.02, "largest_force_left_ev_angstrom": 0.037, "structure_from_learned_potential": {"lattice_angstrom": [[9.567, 5.524, 0.0], [-9.567, 5.524, 0.0], [0.0, 0.0, 48.382]], "sites_fractional": [["Ga", 0.0009, 0.5024, 0.579], ["Ga", 0.1663, 0.8376, 0.5817], ["Ga", 0.9999, 0.9999, 0.5809], ["Ga", 0.1654, 0.3319, 0.5796], ["Ga", 0.3257, 0.6605, 0.578], ["Ga", 0.3364, 0.1666, 0.5798], ["Ga", 0.5017, 0.4993, 0.5787], ["Ga", 0.6661, 0.8272, 0.5796], ["Ga", 0.5029, 0.9929, 0.5824], ["Ga", 0.6614, 0.3269, 0.578], ["Ga", 0.8336, 0.6653, 0.5779], ["Ga", 0.8336, 0.166, 0.5773], ["N", 0.1632, 0.6707, 0.5661], ["N", 0.3384, 0.9991, 0.5682], ["N", 0.1681, 0.165, 0.5673], ["N", 0.3324, 0.4948, 0.5663], ["N", 0.4991, 0.8278, 0.567], ["N", 0.4987, 0.3316, 0.5658], ["N", 0.6676, 0.6648, 0.5651], ["N", 0.832, 0.9963, 0.567], ["N", 0.6639, 0.1602, 0.5664], ["N", 0.8299, 0.4953, 0.5666], ["N", 0.999, 0.8351, 0.5666], ["N", 0.0012, 0.3356, 0.5657], ["Ga", 0.166, 0.6678, 0.5261], ["Ga", 0.3343, 0.9993, 0.5271], ["Ga", 0.1669, 0.1663, 0.5265], ["Ga", 0.3332, 0.499, 0.526], ["Ga", 0.5003, 0.8333, 0.5265], ["Ga", 0.4995, 0.3331, 0.5257], ["Ga", 0.6667, 0.6666, 0.5255], ["Ga", 0.8333, 0.9987, 0.5263], ["Ga", 0.6655, 0.1649, 0.526], ["Ga", 0.833, 0.4994, 0.526], ["Ga", 0.0005, 0.8342, 0.5263], ["Ga", 0.0007, 0.3343, 0.5257], ["N", 0.0, 0.5, 0.513], ["N", 0.1667, 0.8333, 0.513], ["N", 0.0, 0.0, 0.513], ["N", 0.1667, 0.3333, 0.513], ["N", 0.3333, 0.6667, 0.513], ["N", 0.3333, 0.1667, 0.513], ["N", 0.5, 0.5, 0.513], ["N", 0.6667, 0.8333, 0.513], ["N", 0.5, 0.0, 0.513], ["N", 0.6667, 0.3333, 0.513], ["N", 0.8333, 0.6667, 0.513], ["N", 0.8333, 0.1667, 0.513], ["Ga", 0.0, 0.5, 0.4726], ["Ga", 0.1667, 0.8333, 0.4726], ["Ga", 0.0, 0.0, 0.4726], ["Ga", 0.1667, 0.3333, 0.4726], ["Ga", 0.3333, 0.6667, 0.4726], ["Ga", 0.3333, 0.1667, 0.4726], ["Ga", 0.5, 0.5, 0.4726], ["Ga", 0.6667, 0.8333, 0.4726], ["Ga", 0.5, 0.0, 0.4726], ["Ga", 0.6667, 0.3333, 0.4726], ["Ga", 0.8333, 0.6667, 0.4726], ["Ga", 0.8333, 0.1667, 0.4726], ["N", 0.1667, 0.6667, 0.4593], ["N", 0.3333, 1.0, 0.4593], ["N", 0.1667, 0.1667, 0.4593], ["N", 0.3333, 0.5, 0.4593], ["N", 0.5, 0.8333, 0.4593], ["N", 0.5, 0.3333, 0.4593], ["N", 0.6667, 0.6667, 0.4593], ["N", 0.8333, 1.0, 0.4593], ["N", 0.6667, 0.1667, 0.4593], ["N", 0.8333, 0.5, 0.4593], ["N", 0.0, 0.8333, 0.4593], ["N", 1.0, 0.3333, 0.4593], ["Ga", 0.1667, 0.6667, 0.4189], ["Ga", 0.3333, 1.0, 0.4189], ["Ga", 0.1667, 0.1667, 0.4189], ["Ga", 0.3333, 0.5, 0.4189], ["Ga", 0.5, 0.8333, 0.4189], ["Ga", 0.5, 0.3333, 0.4189], ["Ga", 0.6667, 0.6667, 0.4189], ["Ga", 0.8333, 1.0, 0.4189], ["Ga", 0.6667, 0.1667, 0.4189], ["Ga", 0.8333, 0.5, 0.4189], ["Ga", 0.0, 0.8333, 0.4189], ["Ga", 1.0, 0.3333, 0.4189], ["N", 0.0, 0.5, 0.4056], ["N", 0.1667, 0.8333, 0.4056], ["N", 0.0, 0.0, 0.4056], ["N", 0.1667, 0.3333, 0.4056], ["N", 0.3333, 0.6667, 0.4056], ["N", 0.3333, 0.1667, 0.4056], ["N", 0.5, 0.5, 0.4056], ["N", 0.6667, 0.8333, 0.4056], ["N", 0.5, 0.0, 0.4056], ["N", 0.6667, 0.3333, 0.4056], ["N", 0.8333, 0.6667, 0.4056], ["N", 0.8333, 0.1667, 0.4056], ["Ga", 0.0, 0.5, 0.3652], ["Ga", 0.1667, 0.8333, 0.3652], ["Ga", 0.0, 0.0, 0.3652], ["Ga", 0.1667, 0.3333, 0.3652], ["Ga", 0.3333, 0.6667, 0.3652], ["Ga", 0.3333, 0.1667, 0.3652], ["Ga", 0.5, 0.5, 0.3652], ["Ga", 0.6667, 0.8333, 0.3652], ["Ga", 0.5, 0.0, 0.3652], ["Ga", 0.6667, 0.3333, 0.3652], ["Ga", 0.8333, 0.6667, 0.3652], ["Ga", 0.8333, 0.1667, 0.3652], ["N", 0.1667, 0.6667, 0.352], ["N", 0.3333, 1.0, 0.352], ["N", 0.1667, 0.1667, 0.352], ["N", 0.3333, 0.5, 0.352], ["N", 0.5, 0.8333, 0.352], ["N", 0.5, 0.3333, 0.352], ["N", 0.6667, 0.6667, 0.352], ["N", 0.8333, 1.0, 0.352], ["N", 0.6667, 0.1667, 0.352], ["N", 0.8333, 0.5, 0.352], ["N", 0.0, 0.8333, 0.352], ["N", 1.0, 0.3333, 0.352], ["H", 0.3333, 1.0, 0.3309], ["H", 0.1667, 0.1667, 0.3309], ["H", 0.3333, 0.5, 0.3309], ["H", 0.5, 0.8333, 0.3309], ["H", 0.6667, 0.6667, 0.3309], ["H", 0.6667, 0.1667, 0.3309], ["H", 0.8333, 0.5, 0.3309], ["H", 0.0, 0.8333, 0.3309], ["H", 1.0, 0.3333, 0.3309], ["Ga", 0.0028, 0.4994, 0.999], ["Ga", 0.1672, 0.8313, 0.0022], ["Ga", 0.9959, 0.9934, 0.9995], ["Ga", 0.1683, 0.3304, 0.9994], ["Ga", 0.3367, 0.6658, 0.0], ["Ga", 0.3313, 0.1642, 0.0014], ["Ga", 0.4975, 0.4943, 0.9993], ["Ga", 0.6679, 0.8336, 0.0022], ["Ga", 0.5022, 0.996, 0.0026], ["Ga", 0.66, 0.3218, 0.9988], ["Ga", 0.8368, 0.6622, 0.9989], ["Ga", 0.8348, 0.1661, 0.0005], ["N", 0.1702, 0.6646, 0.0138], ["N", 0.3349, 0.9991, 0.0135], ["N", 0.1616, 0.1596, 0.0132], ["N", 0.3347, 0.4985, 0.0132], ["N", 0.5017, 0.8305, 0.0151], ["N", 0.4989, 0.3304, 0.014], ["N", 0.6678, 0.6632, 0.0109], ["N", 0.8339, 0.9985, 0.0143], ["N", 0.6681, 0.1634, 0.0139], ["N", 0.83, 0.4925, 0.0122], ["N", 0.9964, 0.8294, 0.0138], ["N", 0.0029, 0.3335, 0.0123], ["Ga", 0.1673, 0.6658, 0.0537], ["Ga", 0.3335, 0.0002, 0.0541], ["Ga", 0.1655, 0.1656, 0.0535], ["Ga", 0.3337, 0.4999, 0.0534], ["Ga", 0.4999, 0.8326, 0.0546], ["Ga", 0.5005, 0.3333, 0.0537], ["Ga", 0.6669, 0.6655, 0.053], ["Ga", 0.834, 0.0003, 0.054], ["Ga", 0.6674, 0.1671, 0.0539], ["Ga", 0.8329, 0.4987, 0.0529], ["Ga", 0.9989, 0.833, 0.0538], ["Ga", 0.0009, 0.334, 0.0531], ["N", 0.0, 0.5, 0.0669], ["N", 0.1667, 0.8333, 0.0669], ["N", 0.0, 0.0, 0.0669], ["N", 0.1667, 0.3333, 0.0669], ["N", 0.3333, 0.6667, 0.0669], ["N", 0.3333, 0.1667, 0.0669], ["N", 0.5, 0.5, 0.0669], ["N", 0.6667, 0.8333, 0.0669], ["N", 0.5, 0.0, 0.0669], ["N", 0.6667, 0.3333, 0.0669], ["N", 0.8333, 0.6667, 0.0669], ["N", 0.8333, 0.1667, 0.0669], ["Ga", 0.0, 0.5, 0.1074], ["Ga", 0.1667, 0.8333, 0.1074], ["Ga", 0.0, 0.0, 0.1074], ["Ga", 0.1667, 0.3333, 0.1074], ["Ga", 0.3333, 0.6667, 0.1074], ["Ga", 0.3333, 0.1667, 0.1074], ["Ga", 0.5, 0.5, 0.1074], ["Ga", 0.6667, 0.8333, 0.1074], ["Ga", 0.5, 0.0, 0.1074], ["Ga", 0.6667, 0.3333, 0.1074], ["Ga", 0.8333, 0.6667, 0.1074], ["Ga", 0.8333, 0.1667, 0.1074], ["N", 0.1667, 0.6667, 0.1206], ["N", 0.3333, 1.0, 0.1206], ["N", 0.1667, 0.1667, 0.1206], ["N", 0.3333, 0.5, 0.1206], ["N", 0.5, 0.8333, 0.1206], ["N", 0.5, 0.3333, 0.1206], ["N", 0.6667, 0.6667, 0.1206], ["N", 0.8333, 1.0, 0.1206], ["N", 0.6667, 0.1667, 0.1206], ["N", 0.8333, 0.5, 0.1206], ["N", 0.0, 0.8333, 0.1206], ["N", 1.0, 0.3333, 0.1206], ["Ga", 0.1667, 0.6667, 0.161], ["Ga", 0.3333, 1.0, 0.161], ["Ga", 0.1667, 0.1667, 0.161], ["Ga", 0.3333, 0.5, 0.161], ["Ga", 0.5, 0.8333, 0.161], ["Ga", 0.5, 0.3333, 0.161], ["Ga", 0.6667, 0.6667, 0.161], ["Ga", 0.8333, 1.0, 0.161], ["Ga", 0.6667, 0.1667, 0.161], ["Ga", 0.8333, 0.5, 0.161], ["Ga", 0.0, 0.8333, 0.161], ["Ga", 1.0, 0.3333, 0.161], ["N", 0.0, 0.5, 0.1743], ["N", 0.1667, 0.8333, 0.1743], ["N", 0.0, 0.0, 0.1743], ["N", 0.1667, 0.3333, 0.1743], ["N", 0.3333, 0.6667, 0.1743], ["N", 0.3333, 0.1667, 0.1743], ["N", 0.5, 0.5, 0.1743], ["N", 0.6667, 0.8333, 0.1743], ["N", 0.5, 0.0, 0.1743], ["N", 0.6667, 0.3333, 0.1743], ["N", 0.8333, 0.6667, 0.1743], ["N", 0.8333, 0.1667, 0.1743], ["Ga", 0.0, 0.5, 0.2147], ["Ga", 0.1667, 0.8333, 0.2147], ["Ga", 0.0, 0.0, 0.2147], ["Ga", 0.1667, 0.3333, 0.2147], ["Ga", 0.3333, 0.6667, 0.2147], ["Ga", 0.3333, 0.1667, 0.2147], ["Ga", 0.5, 0.5, 0.2147], ["Ga", 0.6667, 0.8333, 0.2147], ["Ga", 0.5, 0.0, 0.2147], ["Ga", 0.6667, 0.3333, 0.2147], ["Ga", 0.8333, 0.6667, 0.2147], ["Ga", 0.8333, 0.1667, 0.2147], ["N", 0.1667, 0.6667, 0.228], ["N", 0.3333, 1.0, 0.228], ["N", 0.1667, 0.1667, 0.228], ["N", 0.3333, 0.5, 0.228], ["N", 0.5, 0.8333, 0.228], ["N", 0.5, 0.3333, 0.228], ["N", 0.6667, 0.6667, 0.228], ["N", 0.8333, 1.0, 0.228], ["N", 0.6667, 0.1667, 0.228], ["N", 0.8333, 0.5, 0.228], ["N", 0.0, 0.8333, 0.228], ["N", 1.0, 0.3333, 0.228], ["H", 0.3333, 1.0, 0.249], ["H", 0.1667, 0.1667, 0.249], ["H", 0.3333, 0.5, 0.249], ["H", 0.5, 0.8333, 0.249], ["H", 0.6667, 0.6667, 0.249], ["H", 0.6667, 0.1667, 0.249], ["H", 0.8333, 0.5, 0.249], ["H", 0.0, 0.8333, 0.249], ["H", 1.0, 0.3333, 0.249], ["O", 0.7179, 0.51, 0.7209], ["Si", 0.5633, 0.6292, 0.6837], ["O", 0.0417, 0.7597, 0.8365], ["O", 0.6576, 0.7825, 0.6179], ["Zn", 0.4518, 0.913, 0.8885], ["O", 0.4201, 0.4071, 0.7647], ["Zn", 0.6877, 0.4031, 0.6864], ["Zn", 0.6502, 0.8484, 0.7763], ["Si", 0.0608, 0.8123, 0.6947], ["O", 0.3899, 0.8214, 0.6637], ["O", 0.9941, 0.4882, 0.7322], ["O", 0.5082, 0.2342, 0.8243], ["O", 0.8227, 0.6641, 0.6167], ["O", 0.299, 0.6331, 0.6147], ["Si", 0.8676, 0.0985, 0.7431], ["Zn", 0.372, 0.5243, 0.7918], ["Si", 0.5019, 0.2322, 0.6366], ["O", 0.6687, 0.8734, 0.9624], ["O", 0.5257, 0.8497, 0.9179], ["Si", 0.43, 0.1237, 0.8483], ["O", 0.5541, 0.554, 0.8745], ["O", 0.141, 0.8039, 0.7224], ["O", 0.3911, 0.6981, 0.9635], ["O", 0.0241, 0.6764, 0.6746], ["Zn", 0.3051, 0.6456, 0.6852], ["O", 0.52, 0.0501, 0.8591], ["Zn", 0.6783, 0.8529, 0.8942], ["Zn", 0.4787, 0.3667, 0.8898], ["Zn", 0.0995, 0.2596, 0.6914], ["O", 0.9537, 0.2413, 0.827], ["O", 0.3258, 0.4973, 0.8304], ["Zn", 0.4697, 0.7452, 0.6328], ["Si", 0.5071, 0.9746, 0.6535], ["O", 0.246, 0.7641, 0.7718], ["Zn", 0.0603, 0.6716, 0.7531], ["Si", 0.36, 0.8031, 0.7957], ["O", 0.9916, 0.5087, 0.6176], ["O", 0.8345, 0.3768, 0.6687], ["O", 0.834, 0.9997, 0.9171], ["O", 0.6384, 0.2811, 0.6161], ["O", 0.6689, 0.4604, 0.9072], ["O", 0.8058, 0.6967, 0.8137], ["O", 0.9623, 0.0242, 0.7478], ["Si", 0.2536, 0.3048, 0.7577], ["O", 0.0078, 0.0427, 0.6193], ["Zn", 0.5306, 0.1612, 0.7922], ["O", 0.5375, 0.3517, 0.659], ["O", 0.0616, 0.7158, 0.9188], ["O", 0.4378, 0.6057, 0.6621], ["Zn", 0.1696, 0.0275, 0.6406], ["Zn", 0.9993, 0.0552, 0.8473], ["Si", 0.5477, 0.1589, 0.7287], ["Si", 0.2045, 0.8304, 0.8433], ["O", 0.1881, 0.3887, 0.7748], ["O", 0.3321, 0.176, 0.9627], ["Zn", 0.523, 0.4161, 0.7326], ["O", 0.7389, 0.9942, 0.8079], ["O", 0.2765, 0.9958, 0.837], ["Si", 0.8888, 0.7404, 0.8429], ["O", 0.9134, 0.1872, 0.7153], ["Zn", 0.7719, 0.7177, 0.7245], ["O", 0.8577, 0.6445, 0.9594], ["Si", 0.8275, 0.0103, 0.9502], ["O", 0.4822, 0.9919, 0.725], ["O", 0.5549, 0.8236, 0.8628], ["O", 0.6163, 0.2349, 0.7587], ["O", 0.6269, 0.2864, 0.9615], ["O", 0.6261, 0.7558, 0.7051], ["O", 0.1407, 0.8591, 0.6183], ["Zn", 0.9329, 0.8863, 0.919], ["O", 0.9587, 0.1801, 0.662], ["O", 0.8549, 0.1792, 0.6154], ["O", 0.457, 0.7286, 0.7905], ["O", 0.2098, 0.145, 0.7686], ["O", 0.0219, 0.5368, 0.9618], ["Si", 0.0207, 0.6742, 0.9514], ["O", 0.9412, 0.9666, 0.9617], ["O", 0.4812, 0.4809, 0.699], ["O", 0.1728, 0.9512, 0.6773], ["O", 0.3582, 0.1794, 0.6184], ["Si", 0.3375, 0.3213, 0.9504], ["O", 0.8917, 0.1917, 0.7714], ["O", 0.2078, 0.3296, 0.9629], ["Zn", 0.7975, 0.4169, 0.7441], ["O", 0.1303, 0.3162, 0.6181], ["Zn", 0.1629, 0.4736, 0.7393], ["O", 0.3094, 0.6472, 0.7238], ["Si", 0.7054, 0.5969, 0.8886], ["O", 0.4894, 0.4571, 0.9609], ["Zn", 0.8021, 0.194, 0.6842], ["Zn", 0.2913, 0.1251, 0.695], ["Si", 0.8917, 0.1324, 0.8022], ["Si", 0.6761, 0.6484, 0.6285], ["O", 0.3928, 0.1866, 0.875], ["Si", 0.9888, 0.1743, 0.6302], ["Zn", 0.5929, 0.9646, 0.8333], ["O", 0.1412, 0.4662, 0.6752], ["Zn", 0.9978, 0.5025, 0.6916], ["Zn", 0.4627, 0.6328, 0.8525], ["O", 0.7063, 0.9725, 0.7438], ["O", 0.6826, 0.2444, 0.7094], ["Zn", 0.1509, 0.4931, 0.6361], ["O", 0.5399, 0.5108, 0.6159], ["O", 0.8168, 0.615, 0.8651], ["O", 0.5265, 0.9587, 0.6198], ["O", 0.1125, 0.9594, 0.9027], ["Si", 0.0506, 0.0197, 0.7737], ["O", 0.227, 0.8133, 0.8766], ["O", 0.4305, 0.2045, 0.7216], ["Zn", 0.6047, 0.9189, 0.7087], ["O", 0.2249, 0.21, 0.6683], ["Zn", 0.3189, 0.8194, 0.733], ["O", 0.2775, 0.7575, 0.826], ["O", 0.7405, 0.7362, 0.7645], ["O", 0.6448, 0.0137, 0.6721], ["O", 0.8415, 0.1492, 0.963], ["O", 0.7545, 0.7346, 0.9074], ["Zn", 0.379, 0.39, 0.6639], ["Zn", 0.007, 0.6854, 0.6354], ["O", 0.4991, 0.9758, 0.9641], ["O", 0.2074, 0.3102, 0.7262], ["Zn", 0.679, 0.4654, 0.9462], ["Zn", 0.1485, 0.3488, 0.8372], ["O", 0.3437, 0.9606, 0.9183], ["O", 0.3312, 0.3071, 0.9174], ["O", 0.8848, 0.8723, 0.8557], ["O", 0.4687, 0.098, 0.656], ["Zn", 0.4558, 0.1109, 0.9461], ["O", 0.1353, 0.82, 0.9654], ["Zn", 0.212, 0.1557, 0.8914], ["Si", 0.1873, 0.8648, 0.9062], ["Zn", 0.8283, 0.3347, 0.6312], ["O", 0.8798, 0.5923, 0.7707], ["Si", 0.856, 0.7164, 0.7818], ["O", 0.9971, 0.0625, 0.8019], ["O", 0.1327, 0.2128, 0.8638], ["O", 0.4774, 0.9666, 0.7989], ["Si", 0.5082, 0.843, 0.9508], ["O", 0.6867, 0.6471, 0.6619], ["O", 0.0147, 0.8599, 0.7783], ["O", 0.9265, 0.8209, 0.7027]]}, "structure_after_r2scan": {"lattice_angstrom": [[9.567, 5.524, 0.0], [-9.567, 5.524, 0.0], [0.0, 0.0, 48.382]], "sites_fractional": [["Ga", 0.0023, 0.5066, 0.5794], ["Ga", 0.1674, 0.8423, 0.5824], ["Ga", 0.0006, 0.0033, 0.5816], ["Ga", 0.1656, 0.3349, 0.5798], ["Ga", 0.3267, 0.6638, 0.5784], ["Ga", 0.3378, 0.1702, 0.58], ["Ga", 0.5025, 0.5027, 0.579], ["Ga", 0.6674, 0.8309, 0.5795], ["Ga", 0.504, 0.9963, 0.5824], ["Ga", 0.6628, 0.3302, 0.5779], ["Ga", 0.8342, 0.6682, 0.5782], ["Ga", 0.8342, 0.1695, 0.5778], ["N", 0.1647, 0.6748, 0.5664], ["N", 0.3395, 0.0027, 0.5683], ["N", 0.1689, 0.1678, 0.5675], ["N", 0.333, 0.4977, 0.5665], ["N", 0.5001, 0.8308, 0.567], ["N", 0.5002, 0.3354, 0.5659], ["N", 0.6684, 0.6677, 0.5651], ["N", 0.8334, 0.0001, 0.5671], ["N", 0.6648, 0.1633, 0.5664], ["N", 0.831, 0.4987, 0.5666], ["N", 0.9995, 0.8382, 0.5669], ["N", 0.0019, 0.339, 0.5658], ["Ga", 0.1661, 0.6684, 0.5264], ["Ga", 0.3344, 0.9997, 0.5273], ["Ga", 0.1669, 0.1667, 0.5268], ["Ga", 0.3332, 0.4993, 0.5262], ["Ga", 0.5003, 0.8335, 0.5266], ["Ga", 0.4996, 0.3336, 0.5259], ["Ga", 0.6669, 0.6669, 0.5256], ["Ga", 0.8337, 0.9993, 0.5265], ["Ga", 0.6656, 0.1652, 0.5261], ["Ga", 0.8333, 0.4999, 0.5261], ["Ga", 0.0006, 0.8347, 0.5266], ["Ga", 0.0008, 0.3348, 0.5259], ["N", 0.0, 0.5, 0.513], ["N", 0.1667, 0.8333, 0.513], ["N", 0.0, 0.0, 0.513], ["N", 0.1667, 0.3333, 0.513], ["N", 0.3333, 0.6667, 0.513], ["N", 0.3333, 0.1667, 0.513], ["N", 0.5, 0.5, 0.513], ["N", 0.6667, 0.8333, 0.513], ["N", 0.5, 0.0, 0.513], ["N", 0.6667, 0.3333, 0.513], ["N", 0.8333, 0.6667, 0.513], ["N", 0.8333, 0.1667, 0.513], ["Ga", 0.0, 0.5, 0.4726], ["Ga", 0.1667, 0.8333, 0.4726], ["Ga", 0.0, 0.0, 0.4726], ["Ga", 0.1667, 0.3333, 0.4726], ["Ga", 0.3333, 0.6667, 0.4726], ["Ga", 0.3333, 0.1667, 0.4726], ["Ga", 0.5, 0.5, 0.4726], ["Ga", 0.6667, 0.8333, 0.4726], ["Ga", 0.5, 0.0, 0.4726], ["Ga", 0.6667, 0.3333, 0.4726], ["Ga", 0.8333, 0.6667, 0.4726], ["Ga", 0.8333, 0.1667, 0.4726], ["N", 0.1667, 0.6667, 0.4593], ["N", 0.3333, 1.0, 0.4593], ["N", 0.1667, 0.1667, 0.4593], ["N", 0.3333, 0.5, 0.4593], ["N", 0.5, 0.8333, 0.4593], ["N", 0.5, 0.3333, 0.4593], ["N", 0.6667, 0.6667, 0.4593], ["N", 0.8333, 1.0, 0.4593], ["N", 0.6667, 0.1667, 0.4593], ["N", 0.8333, 0.5, 0.4593], ["N", 0.0, 0.8333, 0.4593], ["N", 1.0, 0.3333, 0.4593], ["Ga", 0.1667, 0.6667, 0.4189], ["Ga", 0.3333, 1.0, 0.4189], ["Ga", 0.1667, 0.1667, 0.4189], ["Ga", 0.3333, 0.5, 0.4189], ["Ga", 0.5, 0.8333, 0.4189], ["Ga", 0.5, 0.3333, 0.4189], ["Ga", 0.6667, 0.6667, 0.4189], ["Ga", 0.8333, 1.0, 0.4189], ["Ga", 0.6667, 0.1667, 0.4189], ["Ga", 0.8333, 0.5, 0.4189], ["Ga", 0.0, 0.8333, 0.4189], ["Ga", 1.0, 0.3333, 0.4189], ["N", 0.0, 0.5, 0.4056], ["N", 0.1667, 0.8333, 0.4056], ["N", 0.0, 0.0, 0.4056], ["N", 0.1667, 0.3333, 0.4056], ["N", 0.3333, 0.6667, 0.4056], ["N", 0.3333, 0.1667, 0.4056], ["N", 0.5, 0.5, 0.4056], ["N", 0.6667, 0.8333, 0.4056], ["N", 0.5, 0.0, 0.4056], ["N", 0.6667, 0.3333, 0.4056], ["N", 0.8333, 0.6667, 0.4056], ["N", 0.8333, 0.1667, 0.4056], ["Ga", 0.0, 0.5, 0.3652], ["Ga", 0.1667, 0.8333, 0.3652], ["Ga", 0.0, 0.0, 0.3652], ["Ga", 0.1667, 0.3333, 0.3652], ["Ga", 0.3333, 0.6667, 0.3652], ["Ga", 0.3333, 0.1667, 0.3652], ["Ga", 0.5, 0.5, 0.3652], ["Ga", 0.6667, 0.8333, 0.3652], ["Ga", 0.5, 0.0, 0.3652], ["Ga", 0.6667, 0.3333, 0.3652], ["Ga", 0.8333, 0.6667, 0.3652], ["Ga", 0.8333, 0.1667, 0.3652], ["N", 0.1667, 0.6667, 0.352], ["N", 0.3333, 1.0, 0.352], ["N", 0.1667, 0.1667, 0.352], ["N", 0.3333, 0.5, 0.352], ["N", 0.5, 0.8333, 0.352], ["N", 0.5, 0.3333, 0.352], ["N", 0.6667, 0.6667, 0.352], ["N", 0.8333, 1.0, 0.352], ["N", 0.6667, 0.1667, 0.352], ["N", 0.8333, 0.5, 0.352], ["N", 0.0, 0.8333, 0.352], ["N", 1.0, 0.3333, 0.352], ["H", 0.3333, 1.0, 0.3309], ["H", 0.1667, 0.1667, 0.3309], ["H", 0.3333, 0.5, 0.3309], ["H", 0.5, 0.8333, 0.3309], ["H", 0.6667, 0.6667, 0.3309], ["H", 0.6667, 0.1667, 0.3309], ["H", 0.8333, 0.5, 0.3309], ["H", 0.0, 0.8333, 0.3309], ["H", 1.0, 0.3333, 0.3309], ["Ga", 0.0023, 0.5021, 0.9984], ["Ga", 0.1663, 0.833, 0.0021], ["Ga", 0.9948, 0.9956, 0.9995], ["Ga", 0.168, 0.3324, 0.9995], ["Ga", 0.3363, 0.6675, 0.0002], ["Ga", 0.3305, 0.1664, 0.0013], ["Ga", 0.4976, 0.4963, 0.9994], ["Ga", 0.6681, 0.8358, 0.0018], ["Ga", 0.5019, 0.9982, 0.0027], ["Ga", 0.6604, 0.3246, 0.9985], ["Ga", 0.8367, 0.665, 0.9988], ["Ga", 0.8342, 0.1667, 0.9997], ["N", 0.1697, 0.6662, 0.0136], ["N", 0.3345, 0.0012, 0.0134], ["N", 0.1614, 0.1618, 0.0133], ["N", 0.3348, 0.5006, 0.0133], ["N", 0.502, 0.8326, 0.0149], ["N", 0.499, 0.3321, 0.0139], ["N", 0.6677, 0.6654, 0.0109], ["N", 0.8325, 0.0002, 0.0144], ["N", 0.6684, 0.1658, 0.0136], ["N", 0.8301, 0.4948, 0.0121], ["N", 0.9962, 0.8314, 0.0139], ["N", 0.002, 0.3354, 0.0118], ["Ga", 0.1671, 0.6659, 0.0536], ["Ga", 0.3333, 0.0005, 0.054], ["Ga", 0.1654, 0.1658, 0.0535], ["Ga", 0.3336, 0.5002, 0.0534], ["Ga", 0.5, 0.8328, 0.0545], ["Ga", 0.5005, 0.3334, 0.0537], ["Ga", 0.667, 0.6661, 0.053], ["Ga", 0.8337, 0.0006, 0.054], ["Ga", 0.6677, 0.1675, 0.0537], ["Ga", 0.8328, 0.4989, 0.0527], ["Ga", 0.9987, 0.8333, 0.0537], ["Ga", 0.0006, 0.3341, 0.0528], ["N", 0.0, 0.5, 0.0669], ["N", 0.1667, 0.8333, 0.0669], ["N", 0.0, 0.0, 0.0669], ["N", 0.1667, 0.3333, 0.0669], ["N", 0.3333, 0.6667, 0.0669], ["N", 0.3333, 0.1667, 0.0669], ["N", 0.5, 0.5, 0.0669], ["N", 0.6667, 0.8333, 0.0669], ["N", 0.5, 0.0, 0.0669], ["N", 0.6667, 0.3333, 0.0669], ["N", 0.8333, 0.6667, 0.0669], ["N", 0.8333, 0.1667, 0.0669], ["Ga", 0.0, 0.5, 0.1074], ["Ga", 0.1667, 0.8333, 0.1074], ["Ga", 0.0, 0.0, 0.1074], ["Ga", 0.1667, 0.3333, 0.1074], ["Ga", 0.3333, 0.6667, 0.1074], ["Ga", 0.3333, 0.1667, 0.1074], ["Ga", 0.5, 0.5, 0.1074], ["Ga", 0.6667, 0.8333, 0.1074], ["Ga", 0.5, 0.0, 0.1074], ["Ga", 0.6667, 0.3333, 0.1074], ["Ga", 0.8333, 0.6667, 0.1074], ["Ga", 0.8333, 0.1667, 0.1074], ["N", 0.1667, 0.6667, 0.1206], ["N", 0.3333, 1.0, 0.1206], ["N", 0.1667, 0.1667, 0.1206], ["N", 0.3333, 0.5, 0.1206], ["N", 0.5, 0.8333, 0.1206], ["N", 0.5, 0.3333, 0.1206], ["N", 0.6667, 0.6667, 0.1206], ["N", 0.8333, 1.0, 0.1206], ["N", 0.6667, 0.1667, 0.1206], ["N", 0.8333, 0.5, 0.1206], ["N", 0.0, 0.8333, 0.1206], ["N", 1.0, 0.3333, 0.1206], ["Ga", 0.1667, 0.6667, 0.161], ["Ga", 0.3333, 1.0, 0.161], ["Ga", 0.1667, 0.1667, 0.161], ["Ga", 0.3333, 0.5, 0.161], ["Ga", 0.5, 0.8333, 0.161], ["Ga", 0.5, 0.3333, 0.161], ["Ga", 0.6667, 0.6667, 0.161], ["Ga", 0.8333, 1.0, 0.161], ["Ga", 0.6667, 0.1667, 0.161], ["Ga", 0.8333, 0.5, 0.161], ["Ga", 0.0, 0.8333, 0.161], ["Ga", 1.0, 0.3333, 0.161], ["N", 0.0, 0.5, 0.1743], ["N", 0.1667, 0.8333, 0.1743], ["N", 0.0, 0.0, 0.1743], ["N", 0.1667, 0.3333, 0.1743], ["N", 0.3333, 0.6667, 0.1743], ["N", 0.3333, 0.1667, 0.1743], ["N", 0.5, 0.5, 0.1743], ["N", 0.6667, 0.8333, 0.1743], ["N", 0.5, 0.0, 0.1743], ["N", 0.6667, 0.3333, 0.1743], ["N", 0.8333, 0.6667, 0.1743], ["N", 0.8333, 0.1667, 0.1743], ["Ga", 0.0, 0.5, 0.2147], ["Ga", 0.1667, 0.8333, 0.2147], ["Ga", 0.0, 0.0, 0.2147], ["Ga", 0.1667, 0.3333, 0.2147], ["Ga", 0.3333, 0.6667, 0.2147], ["Ga", 0.3333, 0.1667, 0.2147], ["Ga", 0.5, 0.5, 0.2147], ["Ga", 0.6667, 0.8333, 0.2147], ["Ga", 0.5, 0.0, 0.2147], ["Ga", 0.6667, 0.3333, 0.2147], ["Ga", 0.8333, 0.6667, 0.2147], ["Ga", 0.8333, 0.1667, 0.2147], ["N", 0.1667, 0.6667, 0.228], ["N", 0.3333, 1.0, 0.228], ["N", 0.1667, 0.1667, 0.228], ["N", 0.3333, 0.5, 0.228], ["N", 0.5, 0.8333, 0.228], ["N", 0.5, 0.3333, 0.228], ["N", 0.6667, 0.6667, 0.228], ["N", 0.8333, 1.0, 0.228], ["N", 0.6667, 0.1667, 0.228], ["N", 0.8333, 0.5, 0.228], ["N", 0.0, 0.8333, 0.228], ["N", 1.0, 0.3333, 0.228], ["H", 0.3333, 1.0, 0.249], ["H", 0.1667, 0.1667, 0.249], ["H", 0.3333, 0.5, 0.249], ["H", 0.5, 0.8333, 0.249], ["H", 0.6667, 0.6667, 0.249], ["H", 0.6667, 0.1667, 0.249], ["H", 0.8333, 0.5, 0.249], ["H", 0.0, 0.8333, 0.249], ["H", 1.0, 0.3333, 0.249], ["O", 0.7225, 0.5246, 0.7211], ["Si", 0.5665, 0.6422, 0.6839], ["O", 0.0422, 0.7516, 0.8352], ["O", 0.6615, 0.7912, 0.6177], ["Zn", 0.4476, 0.9215, 0.8883], ["O", 0.4231, 0.4185, 0.7638], ["Zn", 0.6907, 0.4152, 0.6866], ["Zn", 0.6524, 0.8711, 0.7757], ["Si", 0.0659, 0.8349, 0.6958], ["O", 0.3939, 0.8359, 0.6639], ["O", 0.9929, 0.5121, 0.7331], ["O", 0.5017, 0.2387, 0.8234], ["O", 0.8233, 0.6692, 0.617], ["O", 0.3026, 0.6415, 0.6151], ["Si", 0.8758, 0.1229, 0.7433], ["Zn", 0.3724, 0.5323, 0.7895], ["Si", 0.5078, 0.244, 0.6366], ["O", 0.6659, 0.8729, 0.9617], ["O", 0.5151, 0.8522, 0.9179], ["Si", 0.423, 0.1289, 0.8473], ["O", 0.5484, 0.5547, 0.8716], ["O", 0.1439, 0.8261, 0.7239], ["O", 0.3883, 0.7012, 0.9636], ["O", 0.0349, 0.7005, 0.6755], ["Zn", 0.3107, 0.6622, 0.6853], ["O", 0.5119, 0.0547, 0.8583], ["Zn", 0.6599, 0.8515, 0.8951], ["Zn", 0.4741, 0.371, 0.8888], ["Zn", 0.1081, 0.2871, 0.6906], ["O", 0.9554, 0.2691, 0.8264], ["O", 0.3214, 0.506, 0.828], ["Zn", 0.4742, 0.7579, 0.6328], ["Si", 0.5134, 0.9873, 0.6536], ["O", 0.244, 0.7701, 0.7721], ["Zn", 0.0572, 0.6958, 0.7542], ["Si", 0.3623, 0.813, 0.7954], ["O", 0.9958, 0.521, 0.6178], ["O", 0.8424, 0.3962, 0.669], ["O", 0.8289, 0.0004, 0.9163], ["O", 0.6442, 0.2922, 0.616], ["O", 0.6627, 0.4667, 0.9064], ["O", 0.8092, 0.7233, 0.8151], ["O", 0.9703, 0.0489, 0.7487], ["Si", 0.2599, 0.3096, 0.7552], ["O", 0.0086, 0.0521, 0.6196], ["Zn", 0.533, 0.1731, 0.7911], ["O", 0.5458, 0.3662, 0.6584], ["O", 0.0606, 0.7242, 0.9185], ["O", 0.4423, 0.6212, 0.6623], ["Zn", 0.1783, 0.0474, 0.6423], ["Zn", 0.0315, 0.0646, 0.8423], ["Si", 0.5517, 0.1705, 0.7283], ["Si", 0.205, 0.8352, 0.8431], ["O", 0.1887, 0.3968, 0.7687], ["O", 0.3325, 0.1817, 0.9625], ["Zn", 0.5267, 0.4254, 0.7317], ["O", 0.7414, 0.0138, 0.8083], ["O", 0.2669, 1.0, 0.8366], ["Si", 0.8975, 0.7464, 0.8432], ["O", 0.9277, 0.2178, 0.7162], ["Zn", 0.7728, 0.7306, 0.7252], ["O", 0.8542, 0.6463, 0.9595], ["Si", 0.8293, 0.0085, 0.9497], ["O", 0.4876, 0.0029, 0.7256], ["O", 0.5516, 0.8302, 0.862], ["O", 0.6259, 0.2481, 0.7582], ["O", 0.6275, 0.2923, 0.961], ["O", 0.628, 0.7679, 0.7055], ["O", 0.1434, 0.8727, 0.6187], ["Zn", 0.926, 0.9036, 0.9023], ["O", 0.9605, 0.1933, 0.6624], ["O", 0.8556, 0.1882, 0.6157], ["O", 0.4597, 0.7394, 0.7898], ["O", 0.2162, 0.1589, 0.7711], ["O", 0.0201, 0.5426, 0.9613], ["Si", 0.0177, 0.6804, 0.951], ["O", 0.9417, 0.9714, 0.9627], ["O", 0.4837, 0.4922, 0.6984], ["O", 0.1769, 0.9777, 0.6796], ["O", 0.3643, 0.1907, 0.6183], ["Si", 0.3377, 0.3269, 0.9505], ["O", 0.8929, 0.2113, 0.7719], ["O", 0.2081, 0.335, 0.9631], ["Zn", 0.7982, 0.4346, 0.746], ["O", 0.1297, 0.3257, 0.6181], ["Zn", 0.1604, 0.5068, 0.7417], ["O", 0.3119, 0.6636, 0.724], ["Si", 0.6974, 0.599, 0.8867], ["O", 0.4897, 0.4619, 0.961], ["Zn", 0.808, 0.2097, 0.6845], ["Zn", 0.2734, 0.1556, 0.6994], ["Si", 0.8919, 0.1547, 0.8029], ["Si", 0.6784, 0.6574, 0.6287], ["O", 0.3872, 0.1915, 0.8742], ["Si", 0.9897, 0.1835, 0.6307], ["Zn", 0.5915, 0.9752, 0.8332], ["O", 0.1443, 0.4827, 0.6761], ["Zn", 0.0016, 0.5233, 0.6923], ["Zn", 0.4594, 0.6406, 0.8503], ["O", 0.7158, 0.9945, 0.7431], ["O", 0.6824, 0.2529, 0.7079], ["Zn", 0.1532, 0.5023, 0.6367], ["O", 0.5398, 0.5202, 0.6164], ["O", 0.8147, 0.6191, 0.8643], ["O", 0.5298, 0.9663, 0.6197], ["O", 0.1184, 0.9737, 0.9029], ["Si", 0.0546, 0.0391, 0.7745], ["O", 0.2252, 0.8221, 0.8765], ["O", 0.435, 0.2159, 0.7224], ["Zn", 0.6111, 0.934, 0.7084], ["O", 0.2286, 0.2318, 0.666], ["Zn", 0.3196, 0.8364, 0.7331], ["O", 0.2863, 0.7699, 0.8263], ["O", 0.7416, 0.7565, 0.7651], ["O", 0.6524, 0.0262, 0.6717], ["O", 0.837, 0.1463, 0.9623], ["O", 0.7454, 0.7389, 0.9045], ["Zn", 0.3888, 0.4057, 0.6617], ["Zn", 0.0105, 0.6994, 0.6363], ["O", 0.4984, 0.9795, 0.9642], ["O", 0.2206, 0.2787, 0.7229], ["Zn", 0.6781, 0.4717, 0.9455], ["Zn", 0.1457, 0.3619, 0.838], ["O", 0.3433, 0.9684, 0.9185], ["O", 0.3319, 0.3163, 0.9174], ["O", 0.923, 0.8886, 0.8583], ["O", 0.4772, 0.1112, 0.6556], ["Zn", 0.4572, 0.1173, 0.9461], ["O", 0.1345, 0.8233, 0.9654], ["Zn", 0.211, 0.1685, 0.8916], ["Si", 0.1865, 0.874, 0.9065], ["Zn", 0.8327, 0.3473, 0.6318], ["O", 0.8776, 0.6111, 0.7725], ["Si", 0.8548, 0.7366, 0.7828], ["O", 0.999, 0.0835, 0.8026], ["O", 0.131, 0.221, 0.8633], ["O", 0.4781, 0.9772, 0.7979], ["Si", 0.5057, 0.846, 0.9509], ["O", 0.6898, 0.6599, 0.6621], ["O", 0.0148, 0.8787, 0.7796], ["O", 0.9285, 0.8377, 0.7038]]}, "definitions": "The barrier for holes is the channel's valence edge less the insulator's, and that for electrons is the insulator's conduction edge less the channel's. By our own rule, the glass's valence edge passes over one filled level for every 20 anions, which in oxides usually puts it 0.2 to 0.7 eV under the highest, and with nitrogen can put it further. Its conduction edge passes over up to as many empty levels that are spread over fewer than ten atoms.", "run_times": ["r²SCAN and HSE06 on the channel's crystal (4 atoms): 11 s on 16 vCPUs (Intel Xeon).", "melt, quench and vibrations of the glass with PET-MAD, 6 runs (127 atoms): 2,845 to 3,026 s each on 4 vCPUs (AMD EPYC).", "r²SCAN relaxation of the glass in the DFT code, 6 runs (127 atoms): 466 to 552 s each on 16 vCPUs (AMD EPYC, Intel Xeon).", "levels of the glass in the DFT code, once with HSE06 and twice with dielectric-dependent PBE0, 6 runs (127 atoms): 373 to 699 s each on 16 vCPUs (AMD EPYC).", "melt and quench of the insulator on the channel with PET-MAD, 10 runs (309 atoms): 1,038 to 3,419 s each on 16 vCPUs (AMD EPYC, Intel Xeon).", "r²SCAN relaxation of the stack in the DFT code, 10 runs (399 atoms): 291 to 876 s each on 16 vCPUs (AMD EPYC, Intel Xeon)."]}